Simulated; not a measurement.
{"formula": "BiSb3Te6", "space_group": "R-3m", "property": "barrier to an atom's migration", "of": {"atom": "Te", "mechanism": "interstitial", "path": "the easiest"}, "method": {"name": "r²SCAN+rVV10 in a supercell, on paths from nudged elastic bands in the learned potential PET-MAD", "program": "The DFT code, with UPET 0.3.1 and ASE 3.30 for the paths", "known_error": "For insulators' own interstitials we have compared only four barriers with measurements, and plain r²SCAN was 0.2 to 0.4 eV too low for F in three fluorites, and 0.06 for Ag in AgBr."}, "notes": ["The barrier is the least energy, above the lowest form of one isolated interstitial, at which the hops that were found join into an endless path. The energy to make the interstitial, its binding to other defects, and zero-point motion are left out.", "The supercell has 80 atoms and repeats every 14.4 Å, with the crystal's lattice held. The supercell is neutral, but its interstitial may pass charge to the crystal's bands, and a real one may be charged.", "The potential's own figures, the hops' lengths and the size corrections come from structures that the learned potential PET-MAD relaxed and DFT didn't. The potential was trained on r²SCAN.", "Each energy has its own size correction, for the strain between the defect and its periodic copies, which the potential finds in a cell of 320 atoms.", "An element's sites are numbered in the order in which the structure lists them.", "The search follows a limited number of forms and hops, and can miss a lower path.", "Fixed settings of the search for hops, unless a run says otherwise: BFGS relaxes the defect's forms to 0.015 eV/Å or for 150 steps, whichever comes first. Each hop is first relaxed halfway along, in up to 5 of the roomiest ways past the atoms in between. Only hops that may bear on a barrier, and a few more, get a band, by one of those ways. Another way gets one only if its middle lies below that band's top, so a lower way can be missed. A band starts with 5 to 9 images between its ends, and has springs of 1 eV/Å² and the improved tangent. FIRE moves it to 0.3 eV/Å or for 25 steps, and then, with its top image climbing and looser limits for the others, to 0.04 eV/Å or for 80 steps. A band that passes a resting place is split there. A top image that hasn't settled is then moved on its own, by BFGS. A hop is given up if its ends relax to other places, if over 0.12 eV/Å is left on its top image, or if an atom jumps over 2.2 Å between images. In a larger cell BFGS relaxes each form and saddle to 0.01 eV/Å or for 110 steps, with a saddle kept from moving along its band. Any band still running 120 minutes into the search is stopped, and so is any relaxation at 180 minutes.", "Fixed settings of DFT's correction of a hop: it takes up to 10 quasi-Newton steps, which start from the potential's force constants and move no atom over 0.2 Å. They end once the next is predicted to change the energy by under 0.02 eV, or 0.06 after the last that is allowed, and that change is added. A saddle whose first forces reach 0.15 eV/Å (rms) is also tested by a step off it, if any step is left.", "The values leave out spin–orbit coupling.", "The remaining notes are on the crystal's structure and ground state.", "The ground state's band edges weren't searched for again with spin–orbit coupling, so its gap with that may be too wide. The ground state's two gaps alone don't show whether spin–orbit coupling has inverted the bands.", "Without spin–orbit coupling, the gap in r²SCAN+rVV10 of a compound of Pb, Bi or Po can be far wider than the real one, as it is in PbTe and Bi₂Te₃.", "With spin–orbit coupling a gap in r²SCAN+rVV10 is usually too narrow, unless the bands are inverted, so it needn't be nearer the real one than the gap without."], "caution": "Some of these results are doubtful; see the notes after them.", "values": {"barrier_eV": 0.19, "path_crosses_the_crystal": "in the ab plane", "hops_calculated_in_DFT": [{"between": "form B and form B", "atoms_move_by_Å": [0.83, 0.83], "saddle_above_the_lowest_form_eV": 0.07}, {"between": "form B and form C", "atoms_move_by_Å": [2.41, 1.23, 1.18], "saddle_above_the_lowest_form_eV": 0.19}, {"between": "form B and form A", "atoms_move_by_Å": [1.37, 1.36, 1.18], "saddle_above_the_lowest_form_eV": 0.19}], "energy_above_the_lowest_form_eV": {"form B": 0.0, "form A": 0.01, "form C": 0.07, "form D": 0.18}, "neighbours_of_the_atom_that_moves_farthest": {"at_the_limiting_saddle": "1 Sb at 2.83 Å and 1 Bi at 3.90 Å", "nearest_other_atom_there": "Te at 2.89 Å", "nearest_Sb_there_had_they_not_moved": "2.32 Å"}, "size_correction_in_the_barrier_eV": 0.0, "by_the_learned_potential_alone": {"barrier_eV": 0.18, "energies_along_the_limiting_hop_without_size_correction_eV": [0.02, 0.07, 0.06, 0.18, 0.08, 0.04, 0.05], "limiting_hop_bows_by_Å": 1.1}}, "structure": {"cell": {"a": 8.628, "c": 31.106}, "sites": [["Bi", "6c", 0, 0, 0.3984], ["Sb", "18h", 0.1659, 0.8341, 0.9363], ["Te", "3a", 0, 0, 0], ["Te", "6c", 0, 0, 0.2162], ["Te", "9e", 0.5, 0, 0], ["Te", "18h", 0.1621, 0.8379, 0.1192]], "relaxed_in": "r²SCAN+rVV10", "starting_structure": "an ordered model of a disordered alloy, made by putting other elements into a structure from the Materials Project or the Crystallography Open Database and relaxing it with the learned potential PET-OMat"}, "ground_state": {"method": "r²SCAN+rVV10", "program": "dft", "energy_above_hull_meV_per_atom": 0, "magnetic_order": "none"}, "notes_on_the_results": {"notes": ["As the potential relaxes it, without DFT, the interstitial can rest in several forms. Form A is a pair of Te atoms 2.75 Å apart, in place of one on a site of Te4. Form B, which is 0.02 eV higher, is a pair of Te atoms 2.71 Å apart, in place of one on a site of Te2. Form C, which is 0.04 eV higher, is a pair of Te atoms 2.70 Å apart, in place of one on a site of Te4. Form D, which is 0.14 eV higher, is a pair of Te atoms 2.69 Å apart, in place of one on a site of Te4.", "The path also needs 2 other kinds of hop, with lower saddles, which this calculation left to the potential.", "The interstitial and the saddle were both started with a spin, and ended with none.", "On the potential's interstitial and saddle, r²SCAN+rVV10 found forces of 0.12 eV/Å (rms). Relaxing them in r²SCAN+rVV10 moved atoms by up to 0.10 Å. That took 1 step for the interstitial and 1 step for the saddle.", "Of 36 candidate hops, the potential has a finished band for 8. With no correction for the cell's size, it has the limiting hop's top at 0.18 eV. The lowest hops that this calculation left to the potential are one from form A to form C, of 1.31 Å, with its top at 0.06 eV; one from form B to form B, of 1.25 Å along a, at 0.07 eV; one from form D to form D, of 1.00 Å along a, at 0.17 eV. Those with no finished band include one from form C to form D, in which 2 atoms move, by 1.05 and 0.92 Å, whose roughly relaxed middle lies at 0.21 eV.", "No barrier is given for all three directions, since the search in the learned potential found no path in all three directions among the hops of up to 6.3 Å that it screened. It dropped 11 of those, for lying over about 5 eV halfway or for sliding to another resting place. Longer hops, and paths by way of any but the lowest few resting places, weren't tried.", "For such a defect a potential can be much farther from DFT than for a simple ion in a salt. To the potential this lattice is squeezed, with a mean pressure of 0.9 GPa, which can shift its own values.", "In the supercell the potential has 0.18 eV for the saddle that limits its own easiest path, and on the same structures, with no atom moved, a second potential, PET-OMat, has 0.17 eV."]}, "run_times": {"this_property": ["The learned potential PET-MAD, relaxations and nudged elastic bands for an interstitial's hops, then single points of the smaller cell in PET-OMat (81 atoms, at least 8 paths, minima and saddles relaxed again with 321 atoms): 4.1 min on 16 vCPUs (Intel Xeon).", "The learned potential PET-MAD, finite-difference Hessian to precondition DFT's steps, 7 runs (81 atoms): 57 to 75 s each on 4 vCPUs (Intel Xeon), summing to 8.3 min.", "r²SCAN+rVV10 single point, 14 runs (81 atoms, 4 k-points, spin-polarised): 62 s to 2.1 min each on 16 vCPUs (AMD EPYC), summing to 20 min.", "Together these used 7.0 vCPU-hours."]}}